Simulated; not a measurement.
{"what": "The least recoil energy that knocks O off a surface, as in sputtering and in the ion step of plasma atomic layer etching", "surface": "a rearranged form of fluorinated β-Ga₂O₃(010), with terminal F and bridging F", "kick": "It's given to the O atom, along the outward normal.", "series": "Other records change the material, its ending, the modifier, its coverage, the kicked atoms or the angle.", "method": "Born–Oppenheimer molecular dynamics in plane-wave PAW DFT, with r²SCAN in VASP, a cutoff of 400 eV and no dipole correction. It has Γ alone, Gaussian smearing of 0.08 eV, whose free energy it follows, and the PAW files F, Ga_d and O.", "search": "The kicked atoms are given one common velocity, and the rest start still, at 0 K. Velocity Verlet moves them on VASP's forces, with no thermostat and a time step that keeps each move under about 0.1 Å. As bonds stretch, the electrons are solved again from spin-polarised starts, and a lower state is taken. A trial near the threshold then goes back to about where that state became the lower. The energy that it still gains is added to the outward motion of the kicked atoms and their ligands. A trial ends once the leading atom has turned back, or has come clear, with whatever it carries, by 2.5 Å more than the covalent radii's sum and at least 4 Å, or by 0.8 Å less once it's over the whole slab and pulled by under 0.2 eV/Å. One that does neither in 1.6 ps or 700 steps, or that nears the slab's next image, counts as not leaving. One that is clear counts as leaving if it has energy to spare. That is its kinetic energy along the normal, less the binding that remains and the numerical drift of the total energy, of which a hot molecule, or one with atoms that weren't kicked, is charged only its rise's share. The binding comes from the slab and the fragment calculated apart, each neutral and as it stands. Kicks are tried until one that takes it off and one that doesn't lie within 6%. That assumes that a stronger kick never does less, which can fail where the atom runs into others or can take them with it. Where that seemed likely, a weaker kick was tried too.", "limits": "This is one site and one direction, and counts only the first flight. What leaves is taken to be neutral, and the electrons stay in their lowest state that was found. Their total spin is free to change, which a real flight may be too quick for, and would then cost more. There are no vibrations, which would spread the threshold, and no spin–orbit coupling, which would lower it for a heavy open-shell atom. It isn't the ion energy at which sputtering begins, since an ion passes on only part of its energy, and that has to be turned outwards.", "check_against_measurements": "Three thresholds in r²SCAN were checked against electron-beam damage. A threshold's largest part is the energy to free an atom, which was checked by 24 elements' cohesive energies, without zero-point or spin–orbit terms. In r²SCAN those are a mean of 0.36 eV (6%) off, and the differences between elements 0.51 eV (25%), of which 94% have the right sign. The three thresholds meet the marks that were set beforehand, and those differences miss theirs, of 20%. Neither check has a surface of this sort, so it's unchecked.", "slab": "Ga₄₈F₃₂O₅₆, over 137 Å². The slab was cut from the bulk crystal, with 6 planes, of which the lowest 2 are held. Some of the top layer's O were each exchanged for two F, at places that were sought with the learned potential PET-MAD and ranked in r²SCAN+rVV10. Its back has the same ending, which is held too. All that, and any count in its name, describes the surface as it was first made. A further search with nothing added, on learned potentials and then in DFT, found a rearranged form, which is the start here. Its energy against the first, in eV a cell, is -0.71 in r²SCAN+rVV10, -0.22 in RPBE and -0.39 in rev-vdW-DF2. Back bonds broken: 4 Ga–O and 4 Ga–F. New ones: 7 Ga–O and 4 Ga–F. A real surface needn't have this form. Its lattice is r²SCAN+rVV10's, from our DFT code. Its free atoms were relaxed in r²SCAN in VASP, to a largest force of 0.04 eV/Å.", "threshold_in_r²SCAN": {"eV": 9.41, "between_eV": [9.16, 9.664], "found": "as the middle of those two kicks, to within 2.7%", "the_O_leaves_just_above_it_as": "O", "ratio_to_the_frozen_removal_energy": 1.18}, "the_kicked_atoms": {"about": "In r²SCAN, before the kick. Bonds are judged by distance, up to 1.25 times the covalent radii's sum, but none is counted between a compound's cations, and only one for an H on a non-metal. Bader's charges scatter by about 0.1 e between like atoms.", "kicked_mass_Da": 16.0, "depth_of_the_O_under_the_highest_atom_Å": 1.75, "bonds_to_the_rest_Å": {"O–Ga": [1.83, 1.91, 1.92]}, "Bader_charges_e": {"the_kicked_O": -1.27, "mean_of_the_atoms_that_hold_it": {"Ga": 2.0}}, "the_slab's_gap_on_these_k_points_eV": 3.38}, "frozen_removal_energy": {"about": "The energy to take the kicked atoms far away with every atom frozen, theirs and the slab's, as single points on the r²SCAN structure. The slab and the free atoms are each neutral, and each the lowest that a few starting spins led to. The other methods start from r²SCAN's electronic states, and only rVV10 has long-range dispersion. Nothing relaxes, so it's more than a desorption energy.", "eV": {"r²SCAN": 7.98, "r²SCAN+rVV10": 8.09, "PBEsol": 8.09, "RPBE": 7.02, "HSE06": 7.76}, "the_methods": "agree that it costs energy", "spread_eV": 1.07, "spread_%_of_r²SCAN's": 13.4, "moments_in_r²SCAN_μB": {"free O": 2, "the slab that is left": 0.0}}, "trials_in_r²SCAN": [{"kick_eV": 9.16, "outcome": "the O turned back", "after_fs": 88, "steps_calculated": 58, "highest_rise_Å": 2.86, "gained_by_changes_of_spin_state_eV": 0.14, "drift_of_the_total_energy_%_of_the_kick": 1.3}, {"kick_eV": 9.664, "outcome": "O leaves", "after_fs": 102, "steps_calculated": 56, "highest_rise_Å": 4.15, "kinetic_energy_along_the_normal_eV": 0.37, "binding_that_remains_eV": 0.07, "spare_eV": 0.19, "gained_by_changes_of_spin_state_eV": 0.1, "drift_of_the_total_energy_%_of_the_kick": 1.1}, {"kick_eV": 11.48, "outcome": "O leaves", "after_fs": 52, "steps_calculated": 44, "highest_rise_Å": 3.81, "kinetic_energy_along_the_normal_eV": 2.61, "binding_that_remains_eV": 0.03, "spare_eV": 2.47, "gained_by_changes_of_spin_state_eV": 0.33, "drift_of_the_total_energy_%_of_the_kick": 0.9}], "the_slowest_flight_that_left": {"about": "In r²SCAN, after the kick of 9.664 eV. The rise, the kinetic energy and the pull are along the normal, for the centre of mass of the kicked atoms with any ligands that hung on them, less any that have broken away. Their moment is that within the PAW spheres, which hold only part of it.", "columns": ["fs", "rise_Å", "kinetic_energy_eV", "the_cell's_potential_energy_eV", "pull_back_eV_per_Å", "moment_μB"], "rows": [[5.08, 0.54, 8.65, 1.03, 3.34, 0.0], [10.68, 1.07, 6.29, 3.32, 5.36, 0.0], [16.34, 1.51, 3.78, 5.56, 5.75, 0.0], [25.75, 2.03, 1.91, 7.09, 1.95, 1.17], [38.05, 2.54, 1.08, 7.75, 1.25, 1.34], [53.85, 3.04, 0.64, 8.14, 0.58, 1.47], [74.83, 3.56, 0.43, 8.5, 0.24, 1.55], [95.83, 4.02, 0.38, 8.5, 0.04, 1.57]], "hardest_pull_eV_per_Å": 5.85, "at_a_rise_of_Å": 1.42, "as_O_comes_clear": {"angle_from_the_normal_deg": 32, "kinetic_energy_of_its_sideways_motion_eV": 0.14, "kinetic_energy_of_the_slab_eV": 0.74, "largest_move_of_an_atom_of_the_slab_Å": 0.71}}, "least_energy_of_a_particle_that_could_give_the_kick": {"about": "By the kinematics of one elastic head-on collision, from the r²SCAN threshold. They hold only for one direct hit from behind the atom, as by an electron that has crossed a thin foil, and aren't thresholds for a plasma's ions.", "an_ion_eV": {"He": 14.7, "Ne": 9.54, "Ar": 11.5, "Kr": 17.5, "Xe": 24.3}, "an_electron_keV": 64.6}, "tests_of_the_method": {"The frozen removal energy in r²SCAN on a shifted 2×2 mesh": {"eV": 8.06, "difference_eV": 0.08, "difference_%": 1.0}}, "structure": {"about": "In Å, with atoms counted from 0.", "cell": [[11.595, 0.0, 0.0], [-2.913, 11.854, 0.0], [0.0, 0.0, 24.6]], "symbols": ["F", "F", "F", "F", "F", "F", "F", "F", "Ga", "Ga", "Ga", "Ga", "F", "F", "F", "F", "Ga", "Ga", "Ga", "Ga", "O", "O", "O", "O", "F", "F", "F", "F", "O", "O", "O", "O", "O", "O", "O", "O", "Ga", "Ga", "Ga", "Ga", "Ga", "Ga", "Ga", "Ga", "O", "O", "O", "O", "O", "O", "Ga", "Ga", "O", "O", "O", "O", "Ga", "Ga", "Ga", "Ga", "O", "O", "O", "Ga", "Ga", "O", "O", "O", "O", "Ga", "Ga", "Ga", "Ga", "O", "O", "O", "O", "Ga", "Ga", "F", "F", "Ga", "Ga", "O", "O", "Ga", "Ga", "O", "O", "O", "O", "Ga", "Ga", "Ga", "Ga", "O", "O", "O", "Ga", "Ga", "O", "O", "O", "O", "Ga", "Ga", "Ga", "Ga", "O", "O", "O", "O", "O", "Ga", "Ga", "Ga", "Ga", "O", "O", "O", "O", "F", "F", "O", "F", "F", "F", "F", "F", "F", "F", "F", "F", "F", "F", "F"], "positions": [[8.244, 10.016, 2.0], [0.421, 1.846, 2.002], [6.208, 1.847, 2.006], [2.45, 10.017, 2.001], [1.438, 5.93, 2.186], [7.235, 5.93, 2.186], [10.134, 5.93, 2.371], [4.337, 5.929, 2.371], [0.072, 5.023, 3.224], [8.6, 6.838, 3.224], [2.802, 6.839, 3.224], [5.868, 5.022, 3.224], [7.126, 11.844, 3.573], [1.545, 0.019, 3.572], [7.342, 0.02, 3.572], [1.327, 11.842, 3.574], [7.489, 9.884, 3.566], [1.18, 1.976, 3.566], [6.975, 1.976, 3.567], [1.692, 9.885, 3.566], [7.253, 3.825, 3.608], [1.418, 8.035, 3.608], [7.216, 8.034, 3.609], [1.456, 3.826, 3.609], [10.237, 3.793, 3.646], [-1.565, 8.067, 3.646], [4.232, 8.066, 3.645], [4.438, 3.794, 3.647], [0.161, 9.838, 4.921], [5.959, 9.839, 4.92], [8.508, 2.022, 4.923], [2.711, 2.022, 4.922], [0.003, 5.939, 4.832], [8.669, 5.922, 4.832], [5.8, 5.938, 4.832], [2.871, 5.923, 4.832], [-0.009, 7.841, 4.893], [8.68, 4.019, 4.893], [5.79, 7.84, 4.894], [2.882, 4.02, 4.894], [-1.396, 10.79, 5.053], [10.066, 1.071, 5.054], [4.402, 10.79, 5.053], [4.268, 1.071, 5.055], [8.567, 10.038, 5.085], [0.104, 1.822, 5.086], [5.9, 1.823, 5.087], [2.77, 10.037, 5.085], [-1.284, 7.899, 6.393], [9.956, 3.969, 6.386], [-0.033, 4.853, 6.335], [8.695, 7.009, 6.336], [-1.368, 11.777, 6.615], [10.062, 0.063, 6.605], [1.333, 8.006, 6.491], [7.336, 3.865, 6.479], [1.35, 1.843, 6.538], [7.344, 9.995, 6.574], [5.687, 7.768, 8.023], [3.004, 4.084, 7.931], [8.573, 2.083, 7.972], [0.124, 9.753, 8.054], [2.832, 5.993, 7.915], [4.342, 1.079, 8.17], [4.342, 10.813, 8.142], [5.929, 1.969, 8.044], [2.756, 9.907, 7.999], [4.354, 7.909, 9.489], [4.259, 4.006, 9.422], [5.846, 4.939, 9.543], [2.859, 6.887, 9.513], [7.187, 2.024, 9.479], [1.603, 9.828, 9.49], [7.232, 0.067, 9.639], [1.39, 11.797, 9.676], [7.426, 3.947, 9.538], [1.285, 7.904, 9.636], [4.472, 8.916, 11.103], [3.26, 3.783, 10.985], [5.796, 5.848, 11.043], [2.776, 5.76, 10.947], [5.832, -0.061, 11.112], [5.816, 11.975, 11.094], [-7.053, 7.87, 6.427], [4.151, 3.983, 6.391], [-5.836, 4.876, 6.363], [2.926, 7.012, 6.349], [-7.181, 11.813, 6.584], [4.256, 0.064, 6.606], [-4.46, 8.015, 6.467], [1.539, 3.849, 6.478], [-4.454, 1.87, 6.541], [1.528, 10.009, 6.534], [-0.137, 7.774, 7.918], [-2.806, 4.091, 7.921], [2.779, 2.074, 7.976], [-5.71, 9.792, 8.007], [-2.914, 5.993, 7.897], [-1.458, 1.078, 8.169], [-1.461, 10.76, 8.179], [0.15, 1.941, 8.047], [-3.069, 9.92, 8.092], [-1.33, 7.82, 9.488], [-1.546, 3.966, 9.406], [0.03, 4.842, 9.43], [-2.974, 6.985, 9.457], [1.401, 2.031, 9.472], [-4.392, 9.8, 9.549], [1.473, 0.012, 9.698], [-4.329, 11.831, 9.683], [1.617, 3.942, 9.488], [-4.502, 7.928, 9.399], [-5.717, 10.063, 10.901], [-0.171, 7.842, 10.939], [-2.637, 3.784, 10.937], [0.026, -0.03, 11.078], [0.011, 12.032, 11.074], [0.041, 5.875, 7.904], [2.722, 2.004, 10.826], [5.819, 5.863, 7.938], [5.597, 13.823, 10.833], [-1.428, 11.75, 12.277], [-1.912, 3.994, 12.508], [2.89, 9.937, 10.872], [0.038, 1.881, 10.858], [0.034, 5.896, 10.94], [-0.387, 7.965, 12.648], [4.338, 0.034, 12.296], [3.832, 3.931, 12.62], [4.342, 11.861, 12.336], [5.774, 1.844, 10.85], [7.306, 11.964, 12.309], [0.098, 9.905, 10.839], [-2.965, 9.932, 10.888], [-2.892, 5.844, 10.884], [4.192, 7.907, 12.493]], "held_atoms": [0, 1, 2, 3, 4, 5, 6, 7, 8, 9, 10, 11, 12, 13, 14, 15, 16, 17, 18, 19, 20, 21, 22, 23, 24, 25, 26, 27, 28, 29, 30, 31, 32, 33, 34, 35, 36, 37, 38, 39, 40, 41, 42, 43, 44, 45, 46, 47], "kicked_atoms": [112], "direction_of_the_kick": [0, 0, 1], "moves_of_over_0.2_Å_by_the_end_of_the_trial_at_9.664_eV": {"O 67": [0.1, 0.18, 0.03], "Ga 70": [0.18, 0.14, 0.15], "Ga 77": [0.26, 0.27, 0.42], "Ga 82": [-0.08, 0.03, 0.36], "O 109": [-0.12, -0.14, 0.09], "O 112": [-0.97, -0.21, 4.15], "F 129": [-0.21, 0.18, 0.16], "F 133": [-0.3, 0.01, 0.2], "F 135": [-0.43, -0.19, -0.54]}}, "run_times": ["r²SCAN relaxation in VASP (136 atoms): 2,254 s on 32 vCPUs (AMD EPYC).", "single point in VASP (r²SCAN), 6 runs (135 to 136 atoms): 112 to 1,414 s each on 32 vCPUs (AMD EPYC, Intel Xeon).", "single points of a free atom or molecule in VASP, in several spin states (r²SCAN) (1 atoms): 37 s on 16 vCPUs (AMD EPYC).", "a leg of a r²SCAN trajectory in VASP, 10 runs (136 atoms): 2,133 to 6,158 s each on 32 vCPUs (AMD EPYC, Intel Xeon).", "single points in VASP (r²SCAN, r²SCAN+rVV10, PBEsol, RPBE), 2 runs (135 to 136 atoms): 310 to 411 s each on 32 vCPUs (AMD EPYC, Intel Xeon).", "single points of a free atom or molecule in VASP, in several spin states (r²SCAN, r²SCAN+rVV10, PBEsol, RPBE) (1 atoms): 45 s on 16 vCPUs (AMD EPYC).", "r²SCAN single point in VASP, with Bader's charges by critic2 (136 atoms): 145 s on 32 vCPUs (AMD EPYC).", "single points in VASP (r²SCAN, HSE06), 2 runs (135 to 136 atoms): 1,221 to 1,392 s each on 32 vCPUs (AMD EPYC, Intel Xeon).", "single points of a free atom or molecule in VASP, in several spin states (r²SCAN, HSE06) (1 atoms): 55 s on 16 vCPUs (AMD EPYC)."]}